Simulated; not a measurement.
{"series": "Os adatoms on faces of Cu", "what_changes": "the face", "about": "These values are gathered from the members' own records, and the series may have further members that aren't given here. A pair of members is compared in the methods that have both. The methods disagree on it if two put it in opposite orders, each by more than any stated margin, and it's otherwise too close to tell if one is within that margin. Signs are counted likewise. A percentage is null where the mean size is within the margin. Agreement between methods doesn't show that they're right.", "quantities": [{"quantity": "barrier for hopping, in the easiest direction, in eV", "methods_and_checks": ["Plane-wave PAW in the DFT code. Sites and paths were searched on a learned potential that was corrected to each member's first method, and were converged in every semilocal one, while any hybrid's values are single points. A barrier for hopping is the highest saddle on the lowest route that was found from the adatom's lowest site to a copy of it, less that site's energy. On flat faces, mostly of metals, r²SCAN+rVV10's barriers have a median error of 26% against 87 measurements, which misses our mark of 20%."], "members": [{"member": "Cu(100)", "r²SCAN+rVV10": 1.015, "PBEsol": 1.146, "RPBE": 1.002}, {"member": "Cu(111)", "r²SCAN+rVV10": 0.026, "PBEsol": 0.052, "RPBE": 0.037}], "agreement": {"margin": 0.02, "all methods": {"on_each_member's_sign": {"agree": 2, "disagree": 0}, "on_each_pair's_order": {"agree": 1, "disagree": 0}}, "PBEsol against r²SCAN+rVV10": {"on_each_member's_sign": {"agree": 2, "disagree": 0}, "on_each_pair's_order": {"agree": 1, "disagree": 0}, "mean_difference": 0.0785, "mean_absolute_difference_as_percent_of_the_mean_size": 15.1, "mean_absolute_difference_in_changes_between_members_as_percent_of_their_mean_size": 10.6}, "RPBE against r²SCAN+rVV10": {"on_each_member's_sign": {"agree": 2, "disagree": 0}, "on_each_pair's_order": {"agree": 1, "disagree": 0}, "mean_difference": -0.001, "mean_absolute_difference_as_percent_of_the_mean_size": 2.3, "mean_absolute_difference_in_changes_between_members_as_percent_of_their_mean_size": 2.4}}}, {"quantity": "barrier for exchange with a surface atom, in eV", "methods_and_checks": ["Plane-wave PAW in the DFT code. Sites and paths were searched on a learned potential that was corrected to each member's first method, and were converged in every semilocal one, while any hybrid's values are single points. In an exchange the adatom takes a surface atom's place, and that atom becomes the adatom. On flat faces, mostly of metals, r²SCAN+rVV10's barriers have a median error of 26% against 87 measurements, which misses our mark of 20%."], "members": [{"member": "Cu(100)", "r²SCAN+rVV10": 0.64, "PBEsol": 0.594, "RPBE": 0.494}, {"member": "Cu(110)", "note": "Its own record lists a doubt, and the adatom is only metastable on the surface. A rearranged structure has an adsorption energy of -5.70 eV in r²SCAN+rVV10.", "r²SCAN+rVV10": 0.314, "PBEsol": 0.244, "RPBE": 0.212}], "agreement": {"margin": 0.02, "all methods": {"on_each_member's_sign": {"agree": 2, "disagree": 0}, "on_each_pair's_order": {"agree": 1, "disagree": 0}}, "PBEsol against r²SCAN+rVV10": {"on_each_member's_sign": {"agree": 2, "disagree": 0}, "on_each_pair's_order": {"agree": 1, "disagree": 0}, "mean_difference": -0.058, "mean_absolute_difference_as_percent_of_the_mean_size": 12.2, "mean_absolute_difference_in_changes_between_members_as_percent_of_their_mean_size": 7.4}, "RPBE against r²SCAN+rVV10": {"on_each_member's_sign": {"agree": 2, "disagree": 0}, "on_each_pair's_order": {"agree": 1, "disagree": 0}, "mean_difference": -0.124, "mean_absolute_difference_as_percent_of_the_mean_size": 26.0, "mean_absolute_difference_in_changes_between_members_as_percent_of_their_mean_size": 13.5}}}, {"quantity": "adsorption energy, in eV", "methods_and_checks": ["Plane-wave PAW in the DFT code. Sites and paths were searched on a learned potential that was corrected to each member's first method, and were converged in every semilocal one, while any hybrid's values are single points. An adsorption energy is from the clean slab and the free atom, and is negative where the atom binds. Against 26 measured adsorption energies of metal atoms, nearly all on metals, r²SCAN+rVV10's median error is 26% (0.53 eV; always guessing the measured median gives 15%), and it binds too strongly in 21. That misses our mark of 10%."], "members": [{"member": "Cu(100)", "r²SCAN+rVV10": -4.541, "PBEsol": -5.145, "RPBE": -3.728}, {"member": "Cu(110)", "note": "Its own record lists a doubt, and the adatom is only metastable on the surface. A rearranged structure has an adsorption energy of -5.70 eV in r²SCAN+rVV10.", "r²SCAN+rVV10": -5.149, "PBEsol": -5.781, "RPBE": -4.257}, {"member": "Cu(111)", "r²SCAN+rVV10": -3.885, "PBEsol": -4.324, "RPBE": -3.111}], "agreement": {"margin": 0.02, "all methods": {"on_each_member's_sign": {"agree": 3, "disagree": 0}, "on_each_pair's_order": {"agree": 3, "disagree": 0}}, "PBEsol against r²SCAN+rVV10": {"on_each_member's_sign": {"agree": 3, "disagree": 0}, "on_each_pair's_order": {"agree": 3, "disagree": 0}, "mean_difference": -0.558, "mean_absolute_difference_as_percent_of_the_mean_size": 12.3, "mean_absolute_difference_in_changes_between_members_as_percent_of_their_mean_size": 15.3}, "RPBE against r²SCAN+rVV10": {"on_each_member's_sign": {"agree": 3, "disagree": 0}, "on_each_pair's_order": {"agree": 3, "disagree": 0}, "mean_difference": 0.826, "mean_absolute_difference_as_percent_of_the_mean_size": 18.3, "mean_absolute_difference_in_changes_between_members_as_percent_of_their_mean_size": 9.3}}}]}